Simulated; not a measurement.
{"formula": "TaFe2Rh", "space_group": "P4/mmm", "property": "plasma frequency and Fermi velocity", "method": {"name": "r²SCAN", "program": "The DFT code and BoltzTraP2 26.3.1", "known_error": "In our tests on 28 metals, its plasma frequencies missed the measured ones by 13% in the median and were mostly too high, most of all in the magnets Fe and FeSn, at 1.7 and 2.6 times the measured."}, "notes": ["BoltzTraP2 interpolated the bands from 336 irreducible k-points. The sums over the Fermi surface are at 300 K, without spin–orbit coupling. The plasma frequency is Drude's, unscreened. All electrons are taken to have one mean free path λ, which isn't calculated. Correlations that make electrons heavier are left out.", "These are the figures of the magnetic order that is given, and can change much with that order.", "The remaining notes are on the crystal's structure and ground state.", "r²SCAN puts the magnetic metals Cr, Fe and Co too low in energy beside many of their compounds, so one that has been made can seem unstable, most of all where that element is among its competing phases.", "r²SCAN can give a metal moments that are too large, or that the real one lacks, and can choose the wrong order."], "values": {"plasma_frequency_eV": 4.41, "rms_fermi_velocity_1e5_m_per_s": 4.21, "resistivity_times_mean_free_path_1e-16_ohm_m2": 12.4, "lowest_plasma_frequency_eV": 4.37, "highest_plasma_frequency_eV": 4.49, "resistivity_times_mean_free_path_along_best_axis_1e-16_ohm_m2": 11.1, "resistivity_times_mean_free_path_along_worst_axis_1e-16_ohm_m2": 13.1, "spin_polarisation_of_current_percent": -56}, "structure": {"cell": {"a": 3.746, "c": 3.873}, "sites": [["Ta", "1a", 0, 0, 0], ["Fe", "2e", 0, 0.5, 0.5], ["Rh", "1c", 0.5, 0.5, 0]], "relaxed_in": "r²SCAN", "starting_structure": "a calculated one from the Alexandria database"}, "ground_state": {"method": "r²SCAN", "program": "dft", "energy_above_hull_meV_per_atom": 107, "magnetic_order": "ferrimagnetic"}, "notes_on_the_results": {"notes": ["The plasma frequency is 4.37 eV in the ab plane and 4.49 along c, with a root mean square of 4.41.", "The resistivity times λ is 13.1 × 10⁻¹⁶ Ω m² in the ab plane and 11.1 along c, with a harmonic mean of 12.4.", "The mean plasma frequency is 2.06 eV for the majority spin and 3.90 eV for the minority spin, which add in squares. In these sums the two spins have 0.02 and 0.55 states per eV and atom, with root-mean-square velocities of 9.64 and 3.80 × 10⁵ m/s. With one relaxation time, the current's spin polarisation is 56%, in favour of the minority spin."]}, "run_times": {"this_property": ["r²SCAN single point with band energies, 3 runs (4 atoms, 3,920 k-points, spin-polarised): from 7 s (bands at 135 k-points) to 10 s (bands at 320 k-points) on 16 vCPUs, summing to 26 s.", "BoltzTraP2, band interpolation and Boltzmann transport, 2 runs (4 atoms, 10 bands): 22 s (135 irreducible k-points) and 24 s (336 irreducible k-points) on 4 vCPUs (AMD EPYC).", "Together these used 10 vCPU-minutes."]}}